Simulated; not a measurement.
{"formula": "GdPuMn2As2O2", "space_group": "P4mm", "property": "Mössbauer parameters", "of": {"nucleus": "155Gd"}, "method": {"name": "r²SCAN", "program": "dft", "known_error": "In our tests its isomer shifts missed 17 measured ones by 0.02 mm/s on average, of a range of 0.7."}, "notes": ["The parameters are for atoms at rest. Velocities are for the γ ray of 86.5 keV. The coupling is eQVzz, for the ground level's tabulated quadrupole moment Q of +1270 mb (Stone, IAEA, INDC(NDS)-0833, 2021).", "The isomer shift is against a source in SmPd₃, from the density at the nucleus by a straight line that is fitted to the measured shifts of 17 sites. Thirteen of those sites are in closely related silicides, and none is in an oxide. In our tests on three metals, Vzz was 0.4 to 1.6 times the measured one.", "Spin–orbit coupling is left out, which can move the gradients at and beside Gd and Pu. In our tests it moved some heavy elements' by next to nothing, and Bi's in Bi₂Se₃ by over half.", "The gradients are those of the magnetic state, whose order, uneven filling of the orbitals or slight distortion can give a site a gradient or an asymmetry that the structure's symmetry forbids.", "The remaining notes are on the crystal's structure and ground state.", "A partly filled 5f shell has several states in r²SCAN, and a calculation can end in one that is up to 0.1 eV per atom above the lowest, with another gap and another ranking of the magnetic orders. In our tests, r²SCAN's volumes for metals with moments on plutonium ran from 6% too small to 10% too large.", "The ground state's moments on plutonium are the spins alone, without the orbital moments that spin–orbit coupling brings. The real moments on plutonium, and their order, may be quite different, and in many such metals they vanish.", "DFT can miss strong correlation in the 5f bands of plutonium, so the real states at the Fermi level may be quite different.", "The ground state's two gaps alone don't show whether spin–orbit coupling has inverted the bands.", "r²SCAN can give a metal moments that are too large, or that the real one lacks, and can choose the wrong order."], "caution": "The crystal's structure or ground state is in some doubt; see the notes after the results.", "structure": {"cell": {"a": 4.002, "c": 8.85}, "sites": [["Gd", "1a", 0, 0, 0], ["Pu", "1b", 0.5, 0.5, 0.2609], ["Mn", "2c", 0.5, 0, 0.6258], ["As", "1a", 0, 0, 0.451], ["As", "1b", 0.5, 0.5, 0.7992], ["O", "2c", 0.5, 0, 0.1228]], "relaxed_in": "r²SCAN", "starting_structure": "a calculated one from the Open Quantum Materials Database"}, "values": {"sites": {"Gd": {"isomer_shift_mm_per_s": 0.55, "quadrupole_coupling_mm_per_s": 7.16, "Vzz_1e21_V_per_m2": 16.3, "asymmetry": 0.03, "Vzz_axis": "along c"}}}, "ground_state": {"method": "r²SCAN", "program": "dft", "energy_above_hull_meV_per_atom": 0, "magnetic_order": "ferrimagnetic", "kind_of_order_is_decided_in_this_method": false}, "notes_on_the_results": {"notes": ["No hyperfine field is given, since in our tests at Eu and Gd its contact part was 3 to 8 times the whole measured field.", "The remaining notes are on the crystal's structure and ground state.", "The ground state's bands, in r²SCAN, touch or overlap only slightly, and that functional can close a real gap.", "Its orders lie further apart than couplings of spins could put them, mostly by their fillings of the 5f orbitals, so the order is in doubt."]}, "run_times": {"this_property": ["r²SCAN single point with electric field gradients, 2 runs (8 atoms, spin-polarised): 2.3 min (1,210 k-points) and 7.0 min (2,700 k-points) on 16 vCPUs (Intel Xeon)."]}}